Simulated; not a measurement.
{"formula": "Ba8Bi4O17", "space_group": "P1", "property": "electric field gradients and quadrupole couplings", "method": {"name": "r²SCAN", "program": "dft", "known_error": "In our tests on 74 crystals, 83 quadrupole couplings of various elements lay typically 10% from the measured ones, and within 25% four times in five, though small ones can be far off."}, "notes": ["The gradients are for atoms at rest. Vzz is the tensor's principal value of largest size. A coupling is the size of eQVzz/h, for the isotope's tabulated quadrupole moment Q (Stone, IAEA, INDC(NDS)-0833, 2021, and for Bi arXiv:2503.19488). A site's number counts its element's sites in the structure's order. The gradients are calculated with harder PAW data than usual, which can change the gradients at elements other than Bi by about a tenth.", "Spin–orbit coupling is left out, which can move the gradients at and beside Bi. In our tests it moved some heavy elements' by next to nothing, and Bi's in Bi₂Se₃ by over half.", "The remaining notes are on the crystal's structure and ground state.", "The gap in r²SCAN is typically 20 to 30% too narrow, by our tests."], "caution": "Some of these results are doubtful; see the notes after them.", "structure": {"cell": {"a": 6.281, "b": 6.312, "c": 14.055, "alpha": 102.6, "beta": 102.38, "gamma": 90.25}, "sites": [["Ba", "1a", 0, 0, 0], ["Ba", "1a", 0.0845, 0.6147, 0.1698], ["Ba", "1a", 0.1819, 0.2287, 0.321], ["Ba", "1a", 0.3598, 0.3812, 0.6905], ["Ba", "1a", 0.5073, 0.495, 0.0008], ["Ba", "1a", 0.6472, 0.7251, 0.3207], ["Ba", "1a", 0.7621, 0.3086, 0.4933], ["Ba", "1a", 0.8612, 0.9127, 0.6879], ["Bi", "1a", 0.2684, 0.805, 0.5044], ["Bi", "1a", 0.428, 0.9435, 0.8431], ["Bi", "1a", 0.5946, 0.1034, 0.1624], ["Bi", "1a", 0.9259, 0.4489, 0.8368], ["O", "1a", -0.0025, 0.5995, 0.4333], ["O", "1a", 0.0754, 0.0514, 0.5573], ["O", "1a", 0.0698, 0.5409, 0.987], ["O", "1a", 0.13, 0.6917, 0.8062], ["O", "1a", 0.1727, 0.2149, 0.8156], ["O", "1a", 0.3296, 0.9337, 0.1832], ["O", "1a", 0.4195, 0.3858, 0.1864], ["O", "1a", 0.4231, 0.7881, 0.6467], ["O", "1a", 0.4311, 0.0451, -0.0017], ["O", "1a", 0.4246, 0.0112, 0.4426], ["O", "1a", 0.4478, 0.5578, 0.4385], ["O", "1a", 0.6736, 0.6756, 0.8588], ["O", "1a", 0.7157, 0.1924, 0.8548], ["O", "1a", 0.7522, 0.8179, 0.1253], ["O", "1a", 0.7617, 0.1308, 0.3125], ["O", "1a", 0.783, 0.3551, 0.6841], ["O", "1a", 0.8417, 0.2823, 0.1337]], "relaxed_in": "r²SCAN", "starting_structure": "a calculated one from the Alexandria database"}, "values": {"sites": {"Ba1": {"Vzz_1e21_V_per_m2": -8.65, "asymmetry": 0.29, "isotope": "137Ba", "quadrupole_coupling_size_MHz": 49.3, "highest_NQR_line_MHz": 25.0}, "Ba2": {"Vzz_1e21_V_per_m2": 27.0, "asymmetry": 0.18, "isotope": "137Ba", "quadrupole_coupling_size_MHz": 154, "highest_NQR_line_MHz": 77.3}, "Ba3": {"Vzz_1e21_V_per_m2": 13.5, "asymmetry": 0.25, "isotope": "137Ba", "quadrupole_coupling_size_MHz": 77.3, "highest_NQR_line_MHz": 39.0}, "Ba4": {"Vzz_1e21_V_per_m2": -16.4, "asymmetry": 0.61, "isotope": "137Ba", "quadrupole_coupling_size_MHz": 93.7, "highest_NQR_line_MHz": 49.6}, "Ba5": {"Vzz_1e21_V_per_m2": -10.2, "asymmetry": 0.29, "isotope": "137Ba", "quadrupole_coupling_size_MHz": 58.4, "highest_NQR_line_MHz": 29.6}, "Ba6": {"Vzz_1e21_V_per_m2": 12.6, "asymmetry": 1.0, "isotope": "137Ba", "quadrupole_coupling_size_MHz": 71.6, "highest_NQR_line_MHz": 41.3}, "Ba7": {"Vzz_1e21_V_per_m2": -11.3, "asymmetry": 0.9, "isotope": "137Ba", "quadrupole_coupling_size_MHz": 64.7, "highest_NQR_line_MHz": 36.4}, "Ba8": {"Vzz_1e21_V_per_m2": 11.7, "asymmetry": 0.61, "isotope": "137Ba", "quadrupole_coupling_size_MHz": 66.7, "highest_NQR_line_MHz": 35.4}, "Bi1": {"Vzz_1e21_V_per_m2": -9.29, "asymmetry": 0.79, "Vzz_axis": "towards a neighbouring O", "isotope": "209Bi", "quadrupole_coupling_size_MHz": 94.8, "highest_NQR_line_MHz": 15.0}, "Bi2": {"Vzz_1e21_V_per_m2": -27.4, "asymmetry": 0.03, "Vzz_axis": "towards a neighbouring O", "isotope": "209Bi", "quadrupole_coupling_size_MHz": 280, "highest_NQR_line_MHz": 46.7}, "Bi3": {"Vzz_1e21_V_per_m2": 27.9, "asymmetry": 0.14, "Vzz_axis": "towards a neighbouring O", "isotope": "209Bi", "quadrupole_coupling_size_MHz": 285, "highest_NQR_line_MHz": 47.4}, "Bi4": {"Vzz_1e21_V_per_m2": -27.6, "asymmetry": 0.04, "Vzz_axis": "towards a neighbouring O", "isotope": "209Bi", "quadrupole_coupling_size_MHz": 281, "highest_NQR_line_MHz": 46.9}, "O1": {"Vzz_1e21_V_per_m2": 10.6, "asymmetry": 0.47, "isotope": "17O", "quadrupole_coupling_size_MHz": 6.58, "highest_NQR_line_MHz": 1.9}, "O2": {"Vzz_1e21_V_per_m2": 11.1, "asymmetry": 0.06, "isotope": "17O", "quadrupole_coupling_size_MHz": 6.87, "highest_NQR_line_MHz": 2.06}, "O3": {"Vzz_1e21_V_per_m2": 11.2, "asymmetry": 0.1, "isotope": "17O", "quadrupole_coupling_size_MHz": 6.93, "highest_NQR_line_MHz": 2.07}, "O4": {"Vzz_1e21_V_per_m2": 9.74, "asymmetry": 0.02, "isotope": "17O", "quadrupole_coupling_size_MHz": 6.03, "highest_NQR_line_MHz": 1.81}, "O5": {"Vzz_1e21_V_per_m2": 10.3, "asymmetry": 0.1, "isotope": "17O", "quadrupole_coupling_size_MHz": 6.35, "highest_NQR_line_MHz": 1.9}, "O6": {"Vzz_1e21_V_per_m2": 9.02, "asymmetry": 0.21, "isotope": "17O", "quadrupole_coupling_size_MHz": 5.58, "highest_NQR_line_MHz": 1.66}, "O7": {"Vzz_1e21_V_per_m2": 9.14, "asymmetry": 0.21, "isotope": "17O", "quadrupole_coupling_size_MHz": 5.65, "highest_NQR_line_MHz": 1.68}, "O8": {"Vzz_1e21_V_per_m2": 11.5, "asymmetry": 0.24, "isotope": "17O", "quadrupole_coupling_size_MHz": 7.11, "highest_NQR_line_MHz": 2.11}, "O9": {"Vzz_1e21_V_per_m2": 9.41, "asymmetry": 0.06, "isotope": "17O", "quadrupole_coupling_size_MHz": 5.83, "highest_NQR_line_MHz": 1.75}, "O10": {"Vzz_1e21_V_per_m2": 10.4, "asymmetry": 0.35, "isotope": "17O", "quadrupole_coupling_size_MHz": 6.46, "highest_NQR_line_MHz": 1.89}, "O11": {"Vzz_1e21_V_per_m2": 9.94, "asymmetry": 0.15, "isotope": "17O", "quadrupole_coupling_size_MHz": 6.15, "highest_NQR_line_MHz": 1.84}, "O12": {"Vzz_1e21_V_per_m2": 10.7, "asymmetry": 0.12, "isotope": "17O", "quadrupole_coupling_size_MHz": 6.63, "highest_NQR_line_MHz": 1.98}, "O13": {"Vzz_1e21_V_per_m2": 10.0, "asymmetry": 0.07, "isotope": "17O", "quadrupole_coupling_size_MHz": 6.19, "highest_NQR_line_MHz": 1.85}, "O14": {"Vzz_1e21_V_per_m2": 9.04, "asymmetry": 0.31, "isotope": "17O", "quadrupole_coupling_size_MHz": 5.6, "highest_NQR_line_MHz": 1.65}, "O15": {"Vzz_1e21_V_per_m2": 8.36, "asymmetry": 0.01, "isotope": "17O", "quadrupole_coupling_size_MHz": 5.18, "highest_NQR_line_MHz": 1.55}, "O16": {"Vzz_1e21_V_per_m2": 10.6, "asymmetry": 0.12, "isotope": "17O", "quadrupole_coupling_size_MHz": 6.56, "highest_NQR_line_MHz": 1.96}, "O17": {"Vzz_1e21_V_per_m2": 8.98, "asymmetry": 0.22, "isotope": "17O", "quadrupole_coupling_size_MHz": 5.56, "highest_NQR_line_MHz": 1.65}}}, "ground_state": {"method": "r²SCAN", "program": "dft", "energy_above_hull_meV_per_atom": 12, "magnetic_order": "none"}, "notes_on_the_results": {"notes": ["By Löwdin's projections, Bi2's p orbital along the axis of Vzz holds 0.57 electrons, and the two across it 0.53 each on average; Bi3's p orbital along the axis of Vzz holds 0.57 electrons, and the two across it 0.57 each on average; Bi4's p orbital along the axis of Vzz holds 0.58 electrons, and the two across it 0.57 each on average. These counts move charge from anions to cations, so they compare only between sites with like neighbours, and to about 0.03 electron. In our tests an imbalance of under 0.2 electron followed the gradient poorly.", "Where the asymmetry is near 1, Vzz's sign and axis say little."]}, "run_times": {"this_property": ["r²SCAN single point with electric field gradients (29 atoms, 90 k-points, 800 eV cutoff): 1.7 min on 16 vCPUs (AMD EPYC).", "r²SCAN single point (29 atoms, 90 k-points): 47 s on 16 vCPUs (AMD EPYC).", "Together these used 39 vCPU-minutes."]}}